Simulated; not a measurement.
{"formula": "Ba4Sn3MoO12", "space_group": "I4/mmm", "property": "relaxed structure and formation energy", "method": {"name": "r²SCAN+U (U = 2.7 eV on Mo)", "program": "dft", "known_error": "On oxides and halides with a U in our tests, it missed measured formation enthalpies by 0.03 eV per atom and volumes by 1% on average. Its competing phases and elements may have used any of our builds. Put on one zero, their energies agreed within 0.13 meV per atom in nine of ten, but about one magnetic run in fifty ended in another state."}, "notes": ["A learned potential took the relaxation's first steps, and DFT finished it. No distortion of lower symmetry was looked for, except any that an order of spins or orbitals brings, so the crystal may be unstable against one.", "The values with spin–orbit coupling rest on a further run, with no atom moved and the spins started along c. All the others leave it out.", "The hull is built from a list of measured and predicted phases of these elements, in the same method. Most of those were relaxed by a learned potential and then loosely by DFT, which in a few left the potential's cell as it was.", "The energies of the metals with a U, and of O₂, F₂ and Cl₂, each have a shift that is fitted to measured formation enthalpies.", "A label such as Sn1 counts that element's sites, in the structure's order.", "The formation energy is relative to bcc Ba, grey Sn, Mo's fitted energy and O₂'s fitted energy.", "Our list of phases has no other structure of this formula, so none was compared.", "The gap in r²SCAN+U may be too narrow, but a U on Mo or W can also open a gap in a crystal that is really a metal.", "r²SCAN+U can choose the wrong magnetic order, or give one to a crystal that really has none.", "With a U, an order of the d orbitals can distort a crystal far more than it really does."], "caution": "Some of these results are doubtful; see the notes after them.", "structure": {"cell": {"a": 8.218, "c": 8.305}, "sites": [["Ba", "8f", 0.25, 0.25, 0.25], ["Sn", "2a", 0, 0, 0], ["Sn", "4c", 0, 0.5, 0], ["Mo", "2b", 0, 0, 0.5], ["O", "4d", 0, 0.5, 0.25], ["O", "4e", 0, 0, 0.2458], ["O", "8i", 0.2518, 0, 0], ["O", "8j", 0.2535, 0.5, 0]], "relaxed_in": "r²SCAN+U (U = 2.7 eV on Mo)", "before_relaxation": {"source": "a calculated one from the Alexandria database", "space_group": "Im-3m", "cell": {"a": 8.364}, "sites": [["Ba", "8c", 0.25, 0.25, 0.25], ["Sn", "6b", 0, 0.5, 0.5], ["Mo", "2a", 0, 0, 0], ["O", "12d", 0.25, 0, 0.5], ["O", "12e", 0.2498, 0, 0]]}}, "values": {"formation_energy_eV_per_atom": -2.562, "energy_above_hull_meV_per_atom": 12, "band_gap_eV": 1.58, "density_g_per_cm3": 7.07, "volume_Å3_per_atom": 14.02, "magnetic_order": "antiferromagnetic", "kind_of_order_is_decided_in_this_method": false, "net_moment_μB_per_formula_unit": 0.0, "formation_energy_with_spin_orbit_eV_per_atom": -2.558, "band_gap_with_spin_orbit_eV": 1.55, "dimensions_of_bonding": 3, "is_polar": false, "nearest_neighbours_Å": {"Mo–O": 2.03, "Sn–O": 2.04, "Ba–O": 2.91}, "neighbours": {"Ba": "12 O (4 at 2.91 and 8 at 2.92 Å) [BaO₁₂ cuboctahedron]", "Sn1 and Sn2": "6 O at 2.04 to 2.08 Å [SnO₆ octahedron]", "Mo": "6 O (4 at 2.03 and 2 at 2.11 Å) [MoO₆ octahedron]", "O1 and O3": "2 Sn at 2.04 to 2.08 Å (180° apart) and 4 Ba at 2.91 to 2.92 Å", "O2 and O4": "1 Sn at 2.04 to 2.08 Å, 1 Mo at 2.03 to 2.11 Å (Sn–O–Mo 180°) and 4 Ba at 2.91 to 2.92 Å"}, "shortest_distances_of_other_pairs_Å": {"Ba–Sn": 3.57, "Ba–Mo": 3.57}, "lowest_mixture_of_other_formulas": [{"formula": "BaSnO3", "space_group": "Pm-3m", "share_of_atoms": 0.75, "formation_energy_eV_per_atom": -2.552, "structure_is_from": "the Materials Project"}, {"formula": "BaMoO3", "space_group": "P4/mmm", "share_of_atoms": 0.25, "formation_energy_eV_per_atom": -2.641, "structure_is_by_analogy": true}], "energy_above_that_mixture_meV_per_atom": 12}, "notes_on_the_results": {"notes": ["The crystal's relaxation began in space group Im-3m with 20 atoms in the primitive cell, and didn't keep that symmetry.", "Through its 12 O, Ba shares faces with 6 Ba, 6 Sn and 2 Mo, and corners with 12 Ba. Through its 6 O, each Sn shares faces with 8 Ba, and corners with 4 Sn (Sn–O–Sn 180°) and 2 Mo. Through its 6 O, Mo shares faces with 8 Ba, and corners with 6 Sn.", "The magnetic order is undecided, since the lowest states are too close to rank with confidence. The spins lie 7.1 Å or more apart and hardly couple, so they would be paramagnetic at all but the lowest temperatures.", "The gap depends on the order: in r²SCAN+U and on the same k-points, another state, with a net moment of 2.0 μB per formula unit, has a gap that is 0.11 eV narrower.", "Occupations of the d shells' natural orbitals, out of 1 for each spin, with U = 2.7 eV on Mo: Mo, majority 0.98 × 2, 0.36, 0.32, 0.30 and minority 0.32, 0.30, 0.23, 0.18 × 2.", "The electrons with a U may settle in several states, and this is the lowest that a search found in this cell. The orbitals with a U have less symmetry than the starting structure, and the atoms were free to follow.", "Whether the band gap is direct is left open, since the calculated cell, of 40 atoms, is nearly 8 copies of a smaller one, whose bands it folds together."]}, "run_times": {"relaxation_and_ground_state": ["The learned potential PET-MAD, first guess at the structure, which DFT may not use (20 atoms): 11 s on 4 vCPUs (AMD EPYC).", "r²SCAN+U single point, 3 runs (20 atoms, 32 k-points): from 10 s (light settings) to 34 s (spin-polarised) on 4 vCPUs (AMD EPYC), summing to 68 s.", "r²SCAN+U search for the lowest filling of the orbitals, 3 runs (spin-polarised, light settings): from 24 s (40 atoms, 4 k-points) to 1.9 min (20 atoms, 2×2×2 k-mesh) on 4 vCPUs, summing to 3.6 min.", "r²SCAN+U single point, 13 runs (spin-polarised): from 15 s to 36 s (both of those: 20 atoms, 32 k-points) on 4 vCPUs, summing to 5.7 min.", "r²SCAN+U single point (40 atoms, 96 k-points, spin-polarised): 30 s on 16 vCPUs (AMD EPYC).", "r²SCAN+U relaxation, 4 runs (20 atoms, spin-polarised): from 16 s (4×4×4 k-mesh, 3 steps) to 37 s (32 k-points, 11 steps) on 16 vCPUs (AMD EPYC), summing to 88 s.", "r²SCAN+U single point with band energies, 3 runs (40 atoms, spin-polarised): from 18 s (16 k-points, bands at 10 k-points) to 50 s (96 k-points, bands at 40 k-points) on 16 vCPUs (AMD EPYC), summing to 98 s.", "r²SCAN+U+SOC single point with band energies (40 atoms, 16 k-points, bands at 10 k-points): 55 s on 16 vCPUs (AMD EPYC).", "Together these used 1.9 vCPU-hours."]}}